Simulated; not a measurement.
{"formula": "Ba2Y2O5", "space_group": "C2/m", "property": "orbital make-up of the electronic states", "method": {"name": "r²SCAN, with Löwdin's projections of the states", "program": "our DFT code", "known_error": "In our tests on 61 crystals, our DFT code and VASP agreed within 0.05 eV on a centre and 1 point on a share nine times in ten, but another choice of orbitals often changes a share by 10 to 60% of itself, and typically moves a centre by 0.1 eV, or by 0.3 for an early metal's d and 0.7 for a metal's p."}, "notes": ["Our DFT code projects the states on free atoms' orbitals, made orthogonal by Löwdin's method, and our own script averages over energy, so counts and shares are approximate.", "A shell's centre is the mean energy of the middle 80% of its filled states, over all its element's atoms, and its marks are the means around their 10% and 90% points. Its count includes its share of the bonds, so a formally empty shell has one too.", "What a shell has below the lowest energy that is counted, as in the 2s bands of N, O and F, is left out, so its count can be short.", "Energies are from the valence-band top, and states are counted down to −12 eV, or −17 for Ba 5p. A shell may have gaps between its marks, so its centre is a mean and needn't be a level. Weight in a distant band can pull a mark far out, and the centre too.", "The shares of the highest filled and the lowest empty state are means over any states that are degenerate with them. Those within 0.3 eV can differ, since a flatter band nearby can outweigh that state.", "The rest of the states lies in shells that aren't named, such as most elements' outer s, or in no orbital, as between the atoms. Most metals' empty p shells aren't projected on, so their neighbours' counts and shares take in part of that weight.", "The empty d shell of Ba is projected on for the shares, and not for the counts.", "The d shells of Ba and Y are wide enough to take in part of the neighbours' states, so their weight in the filled states can be too high.", "These states are calculated without spin–orbit coupling, which would split Ba 5p.", "The remaining notes are on the crystal's structure and ground state.", "The gap in r²SCAN is typically 20 to 30% too narrow, by our tests."], "caution": "The crystal's structure or ground state is in some doubt; see the notes after the results.", "values": {"filled_shells": {"Ba 5p": {"electrons_per_atom": 5.9, "centre_eV": -10.91, "lower_mark_eV": -11.7, "upper_mark_eV": -9.7}, "Y 4d": {"electrons_per_atom": 1.3, "centre_eV": -2.01, "lower_mark_eV": -3.7, "upper_mark_eV": -1.0}, "O 2p": {"electrons_per_atom": 5.1, "centre_eV": -1.42, "lower_mark_eV": -2.5, "upper_mark_eV": -0.5}}, "shares_within_0.3_eV_of_the_valence_band_top_percent": {"O 2p": 91, "Y 4d": 3, "Ba 5d": 2, "the rest": 4}, "shares_within_0.3_eV_of_the_conduction_band_bottom_percent": {"Ba 5d": 70, "Y 4d": 21, "O 2p": 5, "the rest": 4}, "shares_of_the_highest_filled_state_percent": {"O 2p": 93, "Y 4d": 3, "the rest": 4}, "shares_of_the_lowest_empty_state_percent": {"Ba 5d": 71, "Y 4d": 22, "O 2p": 4, "the rest": 4}}, "structure": {"cell": {"a": 12.346, "b": 4.299, "c": 7.082, "beta": 123.71}, "sites": [["Ba", "4i", 0.3702, 0, 0.0214], ["Y", "4i", 0.1125, 0, 0.4132], ["O", "2a", 0, 0, 0], ["O", "4i", 0.1133, 0, 0.7265], ["O", "4i", 0.3442, 0, 0.6188]], "relaxed_in": "r²SCAN", "starting_structure": "a calculated one from the Alexandria database"}, "ground_state": {"method": "r²SCAN", "program": "our DFT code", "energy_above_hull_meV_per_atom": 56, "magnetic_order": "none"}, "notes_on_the_results": {"notes": ["The highest energy at which Ba 5p holds most of the states is −10.15 eV, and the next band begins 7.15 eV above that.", "The remaining notes are on the crystal's structure and ground state.", "Another structure of this formula, one built by analogy in space group Pbam, lies 5 meV per atom below the crystal."]}, "run_times": {"this_property": ["Our DFT code, r²SCAN single point with density of states, 2 runs (9 atoms, 7×7×7 k-mesh, 15×15×15 k-mesh for the density of states): 36 to 38 s each on 16 vCPUs (AMD EPYC).", "Of these, the runs added for the analysis of the shells (methods run: r²SCAN) used 9.6 vCPU-minutes.", "Of these, the runs added for the analysis of the band edges (methods run: r²SCAN) used 10 vCPU-minutes.", "A calculation may also rest on runs that weren't added for it."]}}